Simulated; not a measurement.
{"formula": "Ca6ZnGa", "space_group": "I4/mmm", "property": "Bader charges", "method": {"name": "r²SCAN, with Bader's analysis of the density", "program": "our DFT code", "known_error": "In our tests on over 100 crystals, our DFT code's and VASP's mean charges of an element differed by 0.01 e in the median, and by about 0.3 e at most, in perchlorates, where our DFT code's match a calculation with all the electrons."}, "notes": ["Sites are numbered by element in the order of the structure's list, and are given only where an element's atoms differ by 0.05 e or more.", "A Bader charge is not an oxidation state: in a salt it's usually smaller, and in an alloy it also counts how the atoms share the space.", "Our own script averages the atoms' charges, and gives any maximum of the density on a bond between two like atoms of a non-metal or metalloid to those atoms.", "Electrons between the atoms, as in an electride, count as an atom's unless the density has a maximum there."], "values": {"mean_charges_e": {"Ca": 0.71, "Zn": -1.94, "Ga": -2.31}, "charges_of_unlike_sites_e": {"Ca1": -0.22, "Ca2": 1.17}, "mean_basin_volumes_Å3": {"Ca": 28.3, "Zn": 46.3, "Ga": 49.6}}, "structure": {"cell": {"a": 5.296, "c": 18.958}, "sites": [["Ca", "4e", 0, 0, 0.2504], ["Ca", "8g", 0, 0.5, 0.092], ["Zn", "2a", 0, 0, 0], ["Ga", "2b", 0, 0, 0.5]], "relaxed_in": "r²SCAN", "starting_structure": "a calculated one from the Alexandria database"}, "ground_state": {"method": "r²SCAN", "program": "our DFT code", "energy_above_hull_meV_per_atom": 27, "magnetic_order": "none"}, "run_times": {"this_property": ["Our DFT code, r²SCAN single point with Bader charges (8 atoms, 392 k-points): 21 s on 4 vCPUs (AMD EPYC)."]}}